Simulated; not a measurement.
{"formula": "Nd5Bi3", "space_group": "P6_3/mcm", "property": "optical response and colour of a metal", "method": {"name": "r²SCAN+rVV10", "program": "our DFT code", "known_error": "In our tests on 21 metals, its reflectance near 633 nm missed the measured one by 4 percentage points in the median, but by 19 to 28 in copper, TiN and AuAl₂, and in an earlier test by 38 in VN."}, "notes": ["The spectrum is that of independent particles, without local fields or spin–orbit coupling. The free electrons' damping isn't calculated, but taken as 0.1 eV. The transitions between bands are smeared by 0.1 eV, and their lifetimes, which would smooth peaks and dips, are left out.", "A reflectance is a flat surface's at normal incidence, and the colour is that of its mirror reflection in daylight. They and ε are means over polarisations. The film is free-standing and has that mean ε, and the sunlight is AM1.5G. The sphere is far smaller than the wavelength, and a value for a range is a mean over photon energy. The dip is the lowest clear local minimum from 390 to 750 nm, and its place is only rough.", "The 4f electrons of Nd are held in the core, so every transition from or to them is missing.", "The lowest plasmon is taken as the first energy at which ε₁ rises through zero with an ε₂ under 2, or under 5 if that zero is sharp. The strongest peak of energy loss can lie far higher. Over 8 eV ε₁ often grazes zero, so the plasmon can be many eV wide, and another zero could have counted. Its energy hasn't been tested against measurement.", "The remaining notes are on the crystal's structure and ground state.", "Nd is calculated as trivalent, with its 4f electrons held in the core, so their moment and levels are left out. Its PAW file is pslibrary's, regenerated with an added f projector that was set by agreement with VASP.", "The ground state's values with spin–orbit coupling are our DFT code's without it, plus the changes that VASP finds in r²SCAN, since our DFT code can't add it with our PAW files that hold 4f electrons in the core."], "caution": "The crystal's structure or ground state is in some doubt; see the notes after the results.", "structure": {"cell": {"a": 9.449, "c": 6.536}, "sites": [["Nd", "4d", "1/3", "2/3", 0], ["Nd", "6g", 0.2488, 0, 0.25], ["Bi", "6g", 0.6141, 0, 0.25]], "relaxed_in": "r²SCAN+rVV10", "starting_structure": "a calculated one from the Materials Project"}, "values": {"unscreened_plasma_energy_of_free_electrons_eV": 2.73, "least_unscreened_plasma_energy_over_polarisations_eV": 1.98, "polarisation_of_plasmon_and_onset": "along c", "interband_onset_eV": null, "reflectance_percent": {"450 nm": 43, "550 nm": 36, "633 nm": 41, "650 nm": 42}, "permittivity_at_633_nm": {"ε1": 4.7, "ε2": 12}, "dip_in_reflectance": {"wavelength_nm": 540, "reflectance_percent": 36}, "interband_ε2": {"0.5 eV": 25, "0.75 eV": 12, "1 eV": 11, "1.25 eV": 14, "1.5 eV": 17, "2 eV": 12, "3 eV": 15, "5 eV": 12}, "colour_CIELAB": {"L*": 68, "a*": 5, "b*": -5, "C*": 7}, "sunlight_absorbed_by_an_opaque_piece_percent": 56, "daylight_through_a_10_nm_film_percent": 37, "absorption_of_a_small_sphere_in_water_um2_per_um3": {"400 to 700 nm": 13, "700 to 1350 nm": 6.4}, "mean_interband_ε2_from_800_to_2500_nm": 14}, "ground_state": {"method": "r²SCAN+rVV10", "program": "our DFT code", "energy_above_hull_meV_per_atom": 0, "magnetic_order_without_4f_moments": "none"}, "notes_on_the_results": {"notes": ["The free electrons' plasma energy is 2.73 eV (2.0 across c and 3.8 along c). The plasmon is given for light polarised along c, where the crystal conducts best. That polarisation's ε₁ first rises through zero at 1.02 eV, but with an ε₂ of 10 that is too damped to count as a plasmon. The lowest zero that is sharp, or has little loss, is the plasmon at 13.70 eV.", "Up to 8 eV, the mean ε₂ of the transitions between bands has local peaks of 17 at 1.5 eV, 15 at 2.9 eV and 14 at 4.4 eV. For light polarised along c, the ε₂ of the transitions between bands is already over 1 at 0.3 eV, the lowest energy that is looked at, so no onset is given. A clear window, in which it stays under 1 just above the plasmon, is looked for only where the plasmon lies under 5 eV.", "Between 0.5 and 5 eV, a small sphere of it in water absorbs with its most prominent peak at 2.16 eV, where its cross-section for each volume is 13 μm² per μm³ and ε is 4.9 + 10i for the polarisation that absorbs most. By 5 eV that cross-section has risen further, to 45. The sphere's plasmon needs ε₁ near −3.5 and a small ε₂.", "From 2.97 eV to 3.41 eV, ε₁ is negative for one polarisation and positive for another, and that is the widest of several such stretches. But to count as hyperbolic it has to be larger in size than ε₂ in both, and no such range is 0.05 eV wide. Within that stretch it comes nearest at 3.20 eV, where ε is 4.8 + 10i across c and −3.3 + 13i along c.", "The remaining notes are on the crystal's structure and ground state.", "Learned potentials relaxed some other structures of this formula and put them higher, and DFT didn't calculate them, so one may still be lower."]}, "run_times": {"this_property": ["Our DFT code, r²SCAN+rVV10 single point with independent-particle optics (16 atoms, 175 k-points, 185 empty bands): 16 min on 16 vCPUs (AMD EPYC)."]}}